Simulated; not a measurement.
{"formula": "C14H12Ag2N2O4", "space_group": "C2/c", "property": "refractive index and optical absorption", "method": {"name": "r²SCAN+rVV10 by independent particles, moved to HSE06's gap, without excitons, local fields, phonons or spin–orbit coupling", "program": "dft", "known_error": "In our tests on 54 crystals with direct gaps over 1.2 eV, it missed the refractive index measured below the gap by 3% on average, while Abbe numbers were about a quarter too high, and absorption near the edge was often only half the measured."}, "notes": ["Local fields would lower the index and the absorption most for light polarised perpendicular to its layers. In our tests on four layered semiconductors, that index less the one within the layers was 0.2 to 0.6 too high, so a large birefringence may be half the real one, and a small one many times too small or of the wrong sign.", "The onsets share the error of HSE06's gap. In our tests on 80 compounds of Cu or Ag, HSE06 missed the measured gap by 0.35 eV on average, and was usually too narrow.", "Coordinates of k are in the reciprocal axes of the conventional cell.", "The remaining notes are on the crystal's structure and ground state.", "r²SCAN+rVV10 puts Cu's and Ag's filled d levels too high, so such a compound's gap is typically 0.6 to 1.1 eV too narrow, and can close."], "caution": "Some of these results are doubtful; see the notes after them.", "values": {"refractive_index_at_long_wavelengths": 1.84, "electronic_permittivity": 3.38, "refractive_index_at_589_nm": 1.89, "refractive_index_at_589_nm_by_polarisation": {"at 24° from a": 1.69, "at 40° from c": 1.94, "along b": 2.01}, "birefringence_at_long_wavelengths": 0.283, "birefringence_at_589_nm": 0.319, "abbe_number": 22, "onset_of_direct_absorption_at_1_per_μm_eV": 4.06, "onset_above_band_gap_eV": 0.81, "onset_of_direct_absorption_at_10_per_μm_eV": 4.29, "direct_absorption_at_589_nm_per_μm": 0, "efficiency_of_an_ideal_solar_cell_0.5_μm_thick_by_direct_absorption_percent": 0.8}, "structure": {"cell": {"a": 8.989, "b": 21.737, "c": 7.011, "beta": 105.81}, "sites": [["Ag", "8f", 0.1764, 0.2266, 0.3059], ["C", "8f", 0.0291, 0.1621, 0.8544], ["C", "8f", 0.0295, 0.2676, 0.8519], ["C", "8f", 0.06, 0.103, 0.9645], ["C", "8f", 0.0731, 0.4629, 0.8166], ["C", "8f", 0.0739, 0.4259, 0.3169], ["C", "8f", 0.1455, 0.4818, 0.3832], ["C", "8f", 0.1579, 0.367, 0.3852], ["O", "8f", 0.1594, 0.3275, 0.2538], ["O", "8f", 0.2235, 0.3619, 0.5681], ["N", "8f", 0.0581, 0.2148, 0.9549], ["H", "8f", 0.0463, 0.0762, 0.5586], ["H", "8f", 0.0543, 0.3098, 0.9363], ["H", "8f", 0.109, 0.1108, 0.1228], ["H", "8f", 0.1294, 0.4196, 0.867], ["H", "8f", 0.1406, 0.0753, 0.9084], ["H", "8f", 0.2583, 0.481, 0.49]], "relaxed_in": "r²SCAN+rVV10", "starting_structure": "a measured one from the Crystallography Open Database"}, "ground_state": {"method": "r²SCAN+rVV10", "program": "dft", "energy_above_hull_meV_per_atom": 231, "magnetic_order": "none"}, "notes_on_the_results": {"notes": ["Every transition is moved up by 1.16 eV, which makes the least direct gap 3.27 eV, as in HSE06. The band gap in HSE06 is 3.25 eV, and without phonons nothing is absorbed between the two.", "The transition across r²SCAN+rVV10's least direct gap, at the zone-boundary point k = (0.5, 0.5, −0.5), is weak: its Kane energy 2|p|²/m is 0.01 eV, as a mean over polarisations. The first transition at that point whose mean Kane energy is 1 eV or more lies 2.21 eV higher.", "Direct absorption that is under 1 per μm, but can still matter in a thick piece, begins at the least direct gap of 3.27 eV.", "Some polarisation reaches 1 per μm at 3.73 eV, but from 3.76 to 4.04 eV none does, and only at 4.23 eV do they all. The first polarisation lies at 11° from a and the last at 28° from c, 89° apart. In between, the strongest absorption falls back to 0.00 per μm, at 3.92 eV.", "Up to 10 eV, the mean ε₂, smoothed by 0.1 eV, has 5 peaks, of which the lowest in energy and the most prominent are 1.4 at 4.4 eV, 3.7 at 5.6 eV, 3.7 at 6.2 eV and 2.5 at 8.4 eV.", "A weaker band lies below the main absorption, and the onset at 1 per μm may be either's.", "The remaining notes are on the crystal's structure and ground state.", "Its volume ends 5% smaller than in the measured structure from which it began. The calculation leaves out thermal and zero-point expansion."]}, "run_times": {"this_property": ["HSE06 single point with band energies (68 atoms, 20 k-points, bands at 5 k-points): 44 s on 32 vCPUs (AMD EPYC).", "r²SCAN+rVV10 single point with independent-particle optics (68 atoms, 32 k-points, 302 bands, k·p interpolation between the k-points): 60 s on 16 vCPUs (AMD EPYC).", "r²SCAN+rVV10 single point with independent-particle optics (68 atoms, 32 k-points, 1 k-point for the optics, 88 empty bands): 39 s on 16 vCPUs (AMD EPYC).", "Together these used 50 vCPU-minutes."]}}